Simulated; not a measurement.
{"formula": "KSc3Cr2O8(OH)6", "space_group": "R-3m", "property": "Bader charges", "method": {"name": "r²SCAN, with Bader's analysis of the density", "program": "our DFT code", "known_error": "In our tests on over 100 crystals, our DFT code's and VASP's mean charges of an element differed by 0.01 e in the median, and by about 0.3 e at most, in perchlorates, where our DFT code's match a calculation with all the electrons."}, "notes": ["Sites are numbered by element in the order of the structure's list, and are given only where an element's atoms differ by 0.05 e or more.", "A Bader charge is not an oxidation state: in a salt it's usually smaller, and in an alloy it also counts how the atoms share the space.", "Our own script averages the atoms' charges, and gives any maximum of the density on a bond between two like atoms of a non-metal or metalloid to those atoms.", "The remaining notes are on the crystal's structure and ground state.", "In a chromate or an alkali metal's vanadate, the gap in r²SCAN can be too wide, as four were by 15 to 23% in our tests."], "structure": {"cell": {"a": 7.752, "c": 17.511}, "sites": [["K", "3a", 0, 0, 0], ["Sc", "9d", 0.5, 0, 0.5], ["Cr", "6c", 0, 0, 0.3151], ["O", "6c", 0, 0, 0.4075], ["O", "18h", 0.1148, 0.8852, 0.7183], ["O", "18h", 0.127, 0.873, 0.1364], ["H", "18h", 0.1391, 0.8609, 0.5511]], "relaxed_in": "r²SCAN", "starting_structure": "a calculated one from the Open Quantum Materials Database"}, "values": {"mean_charges_e": {"K": 0.89, "Sc": 2.18, "Cr": 2.21, "O": -1.11, "H": 0.61}, "charges_of_unlike_sites_e": {"O1": -0.88, "O2": -0.97, "O3": -1.31}, "mean_basin_volumes_Å3": {"K": 18.9, "Sc": 8.4, "Cr": 7.3, "O": 16.6, "H": 2.1}}, "ground_state": {"method": "r²SCAN", "program": "our DFT code", "energy_above_hull_meV_per_atom": 0, "magnetic_order": "none"}, "run_times": {"this_property": ["Our DFT code, r²SCAN single point with Bader charges (26 atoms, 5×5×5 k-mesh): 31 s on 4 vCPUs (Intel Xeon)."]}}